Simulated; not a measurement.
{"formula": "AmTiSbO6", "space_group": "P312", "property": "relaxed structure and formation energy", "method": {"name": "r²SCAN", "program": "dft", "known_error": "On compounds of Pa to Cm in our tests, with or without rVV10, it missed over 50 measured formation enthalpies by 0.07 to 0.08 eV per atom and 147 volumes by 2.2% on average."}, "notes": ["DFT took every step of the relaxation. No distortion of lower symmetry was looked for, except any that an order of spins or orbitals brings, so the crystal may be unstable against one.", "The values with spin–orbit coupling rest on a further run, with no atom moved and the spins started along c. All the others leave it out. With Pa to Cm we haven't tested the coupling's effect on the formation energy against measurement, and it can differ much between functionals and between programs.", "The hull is built from a list of measured and predicted phases of these elements, in the same method. Most of those were relaxed by a learned potential and then loosely by DFT, which in a few left the potential's cell as it was.", "In our tests the cohesive energies of 22 transition metals missed by 0.4 eV per atom on average, and a compound carries its elements' errors in proportion.", "In our tests the cohesive energies of Th to Cm missed by up to 1 eV per atom.", "The density takes Am's mass number as 243.", "Our list of phases has no other structure of this formula, so none was compared.", "Nearly all the compounds of Am from which the hull is built are copies of like elements' compounds, so a missing competing phase is likelier than usual.", "A partly filled 5f shell has several states in r²SCAN, and a calculation can end in one that is up to 0.1 eV per atom above the lowest, with another gap and another ranking of the magnetic orders. In our tests against measurement, r²SCAN bound trivalent americium too weakly, by about 0.8 eV for each Am atom, and tetravalent by 0.4. So it can make americium divalent where it really isn't.", "The moments on americium are the spins alone, without the orbital moment. In trivalent americium, the usual kind, the orbital moment cancels the spin, so americium may really have no moment.", "Americium has no stable isotope, so this crystal is radioactive.", "Its two gaps alone don't show whether spin–orbit coupling has inverted the bands.", "With spin–orbit coupling a gap in r²SCAN is usually too narrow, unless the bands are inverted, so it needn't be nearer the real one than the gap without.", "r²SCAN can choose the wrong magnetic order, or give one to a crystal that really has none."], "caution": "Some of these results are doubtful; see the notes after them.", "values": {"formation_energy_eV_per_atom": -2.655, "energy_above_hull_meV_per_atom": 21, "cohesive_energy_eV_per_atom": 5.61, "band_gap_eV": 0.53, "gap_is_direct": false, "least_direct_gap_eV": 0.66, "density_g_per_cm3": 7.14, "volume_Å3_per_atom": 13.15, "magnetic_order": "ferromagnetic", "kind_of_order_is_decided_in_this_method": false, "net_moment_μB_per_formula_unit": 6.0, "formation_energy_with_spin_orbit_eV_per_atom": -2.664, "band_gap_with_spin_orbit_eV": 0.29, "dimensions_of_bonding": 3, "is_polar": false, "nearest_neighbours_Å": {"Ti–O": 1.97, "Sb–O": 1.98, "Am–O": 2.4}, "neighbours": {"Am": "6 O at 2.40 Å [AmO₆ octahedron]", "Ti": "6 O at 1.97 Å [TiO₆ octahedron, angles 81 to 94°]", "Sb": "6 O at 1.98 Å [SbO₆ octahedron, angles 81 to 94°]", "O": "1 Ti at 1.97 Å, 1 Sb at 1.98 Å (Ti–O–Sb 99°) and 1 Am at 2.40 Å"}, "shortest_distances_of_other_pairs_Å": {"Ti–Sb": 3.01, "Am–Ti": 3.92, "Am–Sb": 3.92}, "lowest_mixture_of_other_formulas": [{"formula": "AmSbO4", "space_group": "P2_1/c", "share_of_atoms": 0.667, "formation_energy_eV_per_atom": -2.351, "structure_is_by_analogy": true}, {"formula": "TiO2", "space_group": "I4_1/amd", "share_of_atoms": 0.333, "formation_energy_eV_per_atom": -3.326, "structure_is_from": "the Materials Project"}], "energy_above_that_mixture_meV_per_atom": 21}, "structure": {"cell": {"a": 5.206, "c": 5.043}, "sites": [["Am", "1a", 0, 0, 0], ["Ti", "1d", "1/3", "2/3", 0.5], ["Sb", "1f", "2/3", "1/3", 0.5], ["O", "6l", 0.0019, 0.3695, 0.2846]], "relaxed_in": "r²SCAN", "before_relaxation": {"source": "a calculated one, made by putting other elements into a structure from the Materials Project or the Crystallography Open Database, with its cell estimated from like compounds, by learned potentials and a fit to DFT's volumes", "space_group": "P312", "cell": {"a": 5.212, "c": 5.039}, "sites": [["Am", "1a", 0, 0, 0], ["Ti", "1d", "1/3", "2/3", 0.5], ["Sb", "1f", "2/3", "1/3", 0.5], ["O", "6l", 0.003, 0.3676, 0.2826]]}}, "notes_on_the_results": {"notes": ["Through its 6 O, Am shares corners with 6 Ti and 6 Sb. Through its 6 O, Ti shares edges with 3 Sb, and corners with 6 Am. Through its 6 O, Sb shares edges with 3 Ti, and corners with 6 Am.", "The formation energy is relative to distorted double hcp Am (antiferromagnetic in r²SCAN, unlike the real metal), ω-Ti (lower in r²SCAN than its usual form), rhombohedral Sb and O₂ molecules.", "The TiO₂ in the mixture lies 14 meV per atom below its usual form, which is in space group P4_2/mnm (COD 9001681).", "The relaxed crystal is itself among the listed phases, one built by analogy with a form of LaTiSbO₆.", "The magnetic order is undecided, since the lowest states are too close to rank with confidence.", "A distortion to a lower symmetry strains the crystal by up to 1.3% and shifts atoms by up to 0.03 Å, which is averaged out in the structure that is given.", "The band gap is indirect, from L to M. Both edges of the gap belong to the majority spin. The least direct gap within one spin lies at a point near k = (0.48, 0.04, 0.22). r²SCAN puts the filled 5f levels of americium too high and the empty ones too low, so the real gap may be much wider than r²SCAN's, as it was by 1.5 to 2 eV in our tests of three dioxides. Here k is in the reciprocal axes of the conventional cell."]}, "run_times": {"relaxation_and_ground_state": ["r²SCAN single point, 15 runs (spin-polarised): from 23 s (9 atoms, 5×5×5 k-mesh, light settings) to 45 s (18 atoms, 60 k-points, light settings) on 4 vCPUs, summing to 8.5 min.", "r²SCAN single point, 9 runs (spin-polarised): from 16 s (18 atoms, 96 k-points, light settings) to 83 s (18 atoms, 168 k-points) on 16 vCPUs, summing to 5.9 min.", "r²SCAN relaxation, 4 runs (spin-polarised): from 64 s (18 atoms, 168 k-points, 2 steps) to 2.9 min (9 atoms, 144 k-points, 12 steps) on 16 vCPUs, summing to 7.5 min.", "r²SCAN single point with band energies, 3 runs (9 atoms, 320 k-points, spin-polarised): from 26 s (bands at 32 k-points) to 60 s (bands at 306 k-points) on 16 vCPUs (AMD EPYC), summing to 1.9 min.", "r²SCAN single point with band energies (9 atoms, 5×5×5 k-mesh, bands at 17 k-points, spin-polarised): 76 s on 4 vCPUs (Intel Xeon).", "r²SCAN+SOC single point with band energies, 2 runs (9 atoms, 5×5×5 k-mesh): 2.0 min (bands at 17 k-points) and 2.9 min (with a search for the band edges over many further k-points) on 16 vCPUs.", "Together these used 6.1 vCPU-hours."]}}